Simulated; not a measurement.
{"formula": "Hg2BeTe3", "space_group": "Cmc2_1", "property": "point defect", "of": {"defect": "N on Te's site", "site": ["Te", "4a", 0, 0.3686, 0.8377]}, "method": {"name": "r²SCAN+rVV10 supercell at one k-point, searched from several starting structures in PBEsol, corrected for its size, and set against HSE06's band edges", "program": "VASP 6.6.1, with our DFT code for the band edges and the permittivity, and pydefect 0.10.1 for the correction", "known_error": "Twenty-four acceptors' levels were 0.26 eV from measured ones on average, and mostly too deep; formation energies were 0.5 eV off for Schottky and Frenkel pairs, nearly all in halides, and a like calculation of neutral oxygen vacancies was 0.8 eV off."}, "notes": ["N₂ is taken as no richer than at 1000 K and 1 bar, and all else is at 0 K.", "Only the nearest neighbours are listed, so longer bonds may be left out.", "The remaining notes are on the crystal's structure and ground state.", "Without spin–orbit coupling, a narrow gap in r²SCAN+rVV10 of a compound of Sb, Te, Hg or Tl can be too wide as well as too narrow.", "With spin–orbit coupling a gap in r²SCAN+rVV10 is usually too narrow, so it needn't be nearer the real one than the gap without."], "caution": "Some of these results are doubtful; see the notes after them.", "structure": {"cell": {"a": 13.102, "b": 7.596, "c": 7.195}, "sites": [["Hg", "8b", 0.1584, 0.1696, 0], ["Be", "4a", 0, 0.3459, 0.494], ["Te", "4a", 0, 0.3686, 0.8377], ["Te", "8b", 0.1506, 0.1866, 0.391]], "relaxed_in": "r²SCAN+rVV10", "starting_structure": "a calculated one from the Open Quantum Materials Database"}, "values": {"host_band_gap_eV": 1.22, "stable_charges": [0, -1], "transition_levels": [{"charges": "0/-1", "above_valence_band_eV": 0.02, "below_conduction_band_eV": 1.2, "kind": "shallow acceptor"}], "formation_energy_with_fermi_level_at_valence_band_top_eV": {"+1": 4.12, "0": 3.73, "-1": 3.75}, "formation_energy_with_fermi_level_in_mid_gap_eV": 3.14, "growth_for_these_energies": {"favours_the_defect": "most", "chemical_potentials_from_elements_at_0_K_eV": {"N": -1.77, "Te": 0.0}, "in_equilibrium_with": ["the phases into which the crystal would decompose, in its place", "elemental Te", "solid BeTe from the Materials Project", "solid Be₃N₂ from the Materials Project"]}}, "ground_state": {"method": "r²SCAN+rVV10", "program": "our DFT code", "energy_above_hull_meV_per_atom": 13, "magnetic_order": "none"}, "notes_on_the_results": {"notes": ["Charges from +1 to −1 were calculated, in a supercell of 48 atoms whose images lie 10.5 Å apart. There, at one mean-value k-point, away from Γ, VASP relaxed ten defect structures with PBEsol, and then, with r²SCAN+rVV10, the best at each charge that the defect held. A relaxation stops, often at its first step in the second functional, once it is predicted to gain under 4 meV more in the first or 8 meV in the second, and that gain is counted. One that runs out of steps may have up to 50 meV left. The size correction (after Kumagai and Oba) uses a static permittivity of 15.8 to 15.9 by axis. Of two sites it is on the one that is lowest at a charge of −1, by 0.65 eV in PBEsol. Its other charges were started only there, and on another site its levels may differ.", "Aligned by the mean electrostatic potential, HSE06's valence-band top lies 0.22 eV below r²SCAN+rVV10's, and its conduction-band bottom 0.19 eV above r²SCAN+rVV10's, whose gap is 0.81 eV with the supercell's settings. These values leave out spin–orbit coupling, which narrows the ground state's gap by 0.25 eV. Unless it is said below, a deep level stays put while those edges move, so its depth changes by that edge's shift.", "The level (0/−1) is shallow: no deeper state of its hole was found by a search that began in PBEsol, and a hydrogen-like model with a calculated band mass of 0.37 free-electron masses binds it by roughly 0.02 eV. No positive state was found to be stable in the gap (though the crossing (+1/−1) lies only 0.19 eV inside the valence band).", "At a charge of −1, it has 2 Be at 1.63 Å and 2 Hg at 2.32 Å, where Te had 2 Be at 2.44 to 2.48 Å and 2 Hg at 2.82 Å, and 2 Be atoms have moved 0.7 to 0.8 Å towards the defect's site.", "At a charge of +1 it or the atoms near it can rearrange, but the best such structure that was found misses being stable by 0.39 eV where it comes nearest: it has 2 Be at 1.65 Å and 1 Hg at 2.42 Å, where Te had 2 Be at 2.44 to 2.48 Å and 2 Hg at 2.82 Å (of which 1 Hg is now 4.51 Å away), and lies 1.1 Å off the site, and one Be atom has moved 1.0 Å off its site.", "These energies put the crystal 13 meV per atom above its competing phases of other formulas, which is within the functional's error, so it is taken as level with them, which narrows the chemical potentials' range or fixes them."]}, "run_times": {"this_property": ["Our DFT code, r²SCAN single point, 2 runs (12 atoms): 13 s (36 k-points) and 36 s (120 k-points) on 4 vCPUs (AMD EPYC).", "Our DFT code, r²SCAN single point with band energies (12 atoms, 72 k-points, bands at 76 k-points): 22 s on 16 vCPUs (Intel Xeon).", "Our DFT code, r²SCAN single point with band energies, 2 runs (12 atoms, bands at 4 k-points): 16 s (64 k-points) and 22 s (72 k-points) on 4 vCPUs.", "Our DFT code, HSE06 single point with band energies (12 atoms, 48 k-points, bands at 1 k-point): 4.3 min on 16 vCPUs (AMD EPYC).", "Our DFT code, r²SCAN DFPT Γ-point phonons, permittivity and Born charges with their ground state (12 atoms, 72 k-points, further k-points of its own for the field's response): 1.9 min on 16 vCPUs (AMD EPYC).", "pydefect, finite-size charge corrections, 9 runs: 2 to 3 s each on 4 vCPUs, summing to 19 s.", "Its runs, timed or not, include those on the perfect crystal, and any on an element, but not those behind its hull of competing phases."]}}